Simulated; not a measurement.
{"formula": "Sr2Hf7O16", "space_group": "R-3", "property": "infrared spectrum", "method": {"name": "r²SCAN, from the harmonic vibrations at Γ and the Born charges", "program": "dft", "known_error": "In our tests of r²SCAN on 200 measured infrared and Raman lines of 41 crystals, half of the frequencies were within 1.6% and nine in ten within 7%, soft ones worst, but no intensity was compared with a measurement."}, "notes": ["By symmetry, the optical modes are 12Ag + 12Eg, seen in Raman spectra alone; and 12Au + 12Eu, seen in infrared spectra alone.", "Only a few kinds of bond are examined in naming a mode's motion, so it may also stretch others.", "The lines are at their harmonic, transverse frequencies. Stability away from Γ wasn't calculated. Intensities are areas, averaged over directions and for a mole of the formula as it's written. A relative one has the largest as 100, and is null where symmetry forbids the line. Brackets give the direction of the field that is absorbed. Only the main shares of the kinetic energy are given.", "The values leave out spin–orbit coupling.", "The remaining notes are on the crystal's structure and ground state.", "The gap in r²SCAN is typically 20 to 30% too narrow, by our tests."], "caution": "Some of these results are doubtful; see the notes after them.", "values": {"infrared_active_lines": 24, "strongest_line_cm-1": 301, "its_intensity_km_per_mol": 6258, "total_intensity_km_per_mol": 24780, "highest_polar_longitudinal_frequency_cm-1": 729, "lines": [{"frequency_cm-1": 97, "symmetry": "Eu (⊥ c)", "relative_intensity": 0, "raman_active": false, "kinetic_energy": "Hf 49%, Sr 43%"}, {"frequency_cm-1": 97, "symmetry": "Eg", "relative_intensity": null, "raman_active": true, "kinetic_energy": "Hf 96%"}, {"frequency_cm-1": 102, "symmetry": "Au (∥ c)", "relative_intensity": 1, "raman_active": false, "kinetic_energy": "Hf 83%"}, {"frequency_cm-1": 120, "symmetry": "Eu (⊥ c)", "relative_intensity": 0, "raman_active": false, "kinetic_energy": "Hf 90%"}, {"frequency_cm-1": 126, "symmetry": "Ag", "relative_intensity": null, "raman_active": true, "kinetic_energy": "Hf 68%, Sr 25%"}, {"frequency_cm-1": 128, "symmetry": "Eg", "relative_intensity": null, "raman_active": true, "kinetic_energy": "Hf 79%, Sr 17%"}, {"frequency_cm-1": 140, "symmetry": "Ag", "relative_intensity": null, "raman_active": true, "kinetic_energy": "Sr 54%, Hf 44%"}, {"frequency_cm-1": 154, "symmetry": "Au (∥ c)", "relative_intensity": 0, "raman_active": false, "kinetic_energy": "Hf 64%, Sr 31%"}, {"frequency_cm-1": 162, "symmetry": "Eu (⊥ c)", "relative_intensity": 0, "raman_active": false, "kinetic_energy": "Hf 62%, Sr 27%"}, {"frequency_cm-1": 167, "symmetry": "Eg", "relative_intensity": null, "raman_active": true, "kinetic_energy": "Hf 48%, Sr 45%"}, {"frequency_cm-1": 177, "symmetry": "Ag", "relative_intensity": null, "raman_active": true, "kinetic_energy": "Hf 78%"}, {"frequency_cm-1": 184, "symmetry": "Eg", "relative_intensity": null, "raman_active": true, "kinetic_energy": "Hf 53%, Sr 37%"}, {"frequency_cm-1": 194, "symmetry": "Au (∥ c)", "relative_intensity": 7, "raman_active": false, "kinetic_energy": "Hf 56%, Sr 23%, O 21%"}, {"frequency_cm-1": 201, "symmetry": "Eu (⊥ c)", "relative_intensity": 10, "raman_active": false, "kinetic_energy": "Hf 72%, O 16%"}, {"frequency_cm-1": 207, "symmetry": "Au (∥ c)", "relative_intensity": 4, "raman_active": false, "kinetic_energy": "Hf 68%, Sr 24%"}, {"frequency_cm-1": 211, "symmetry": "Ag", "relative_intensity": null, "raman_active": true, "kinetic_energy": "O 57%, Hf 34%"}, {"frequency_cm-1": 224, "symmetry": "Ag", "relative_intensity": null, "raman_active": true, "kinetic_energy": "Hf 49%, O 47%"}, {"frequency_cm-1": 253, "symmetry": "Au (∥ c)", "relative_intensity": 0, "raman_active": false, "kinetic_energy": "O 82%, Hf 18%"}, {"frequency_cm-1": 267, "symmetry": "Eu (⊥ c)", "relative_intensity": 53, "raman_active": false, "kinetic_energy": "O 84%, Hf 16%"}, {"frequency_cm-1": 273, "symmetry": "Eg", "relative_intensity": null, "raman_active": true, "kinetic_energy": "O 93%", "motion": "stretches Hf–O"}, {"frequency_cm-1": 296, "symmetry": "Au (∥ c)", "relative_intensity": 2, "raman_active": false, "kinetic_energy": "O 96%"}, {"frequency_cm-1": 301, "symmetry": "Eu (⊥ c)", "relative_intensity": 100, "raman_active": false, "kinetic_energy": "O 82%, Hf 17%"}, {"frequency_cm-1": 304, "symmetry": "Eg", "relative_intensity": null, "raman_active": true, "kinetic_energy": "O 93%"}, {"frequency_cm-1": 313, "symmetry": "Ag", "relative_intensity": null, "raman_active": true, "kinetic_energy": "O 93%"}, {"frequency_cm-1": 329, "symmetry": "Eu (⊥ c)", "relative_intensity": 17, "raman_active": false, "kinetic_energy": "O 92%"}, {"frequency_cm-1": 332, "symmetry": "Au (∥ c)", "relative_intensity": 86, "raman_active": false, "kinetic_energy": "O 79%, Hf 21%"}, {"frequency_cm-1": 374, "symmetry": "Eu (⊥ c)", "relative_intensity": 28, "raman_active": false, "kinetic_energy": "O 92%", "motion": "stretches Hf–O"}, {"frequency_cm-1": 377, "symmetry": "Eg", "relative_intensity": null, "raman_active": true, "kinetic_energy": "O 96%"}, {"frequency_cm-1": 388, "symmetry": "Ag", "relative_intensity": null, "raman_active": true, "kinetic_energy": "O 99%"}, {"frequency_cm-1": 389, "symmetry": "Eg", "relative_intensity": null, "raman_active": true, "kinetic_energy": "O 96%", "motion": "stretches Hf–O"}, {"frequency_cm-1": 395, "symmetry": "Au (∥ c)", "relative_intensity": 16, "raman_active": false, "kinetic_energy": "O 95%", "motion": "stretches Hf–O"}, {"frequency_cm-1": 399, "symmetry": "Ag", "relative_intensity": null, "raman_active": true, "kinetic_energy": "O 92%"}, {"frequency_cm-1": 446, "symmetry": "Au (∥ c)", "relative_intensity": 3, "raman_active": false, "kinetic_energy": "O 95%"}, {"frequency_cm-1": 451, "symmetry": "Eu (⊥ c)", "relative_intensity": 14, "raman_active": false, "kinetic_energy": "O 99%", "motion": "stretches Hf–O"}, {"frequency_cm-1": 473, "symmetry": "Au (∥ c)", "relative_intensity": 13, "raman_active": false, "kinetic_energy": "O 100%"}, {"frequency_cm-1": 477, "symmetry": "Ag", "relative_intensity": null, "raman_active": true, "kinetic_energy": "O 100%", "motion": "stretches Hf–O"}, {"frequency_cm-1": 485, "symmetry": "Eg", "relative_intensity": null, "raman_active": true, "kinetic_energy": "O 98%", "motion": "stretches Hf–O"}, {"frequency_cm-1": 495, "symmetry": "Ag", "relative_intensity": null, "raman_active": true, "kinetic_energy": "O 92%"}, {"frequency_cm-1": 525, "symmetry": "Au (∥ c)", "relative_intensity": 0, "raman_active": false, "kinetic_energy": "O 100%", "motion": "stretches Hf–O"}, {"frequency_cm-1": 562, "symmetry": "Eu (⊥ c)", "relative_intensity": 7, "raman_active": false, "kinetic_energy": "O 99%", "motion": "stretches Hf–O"}, {"frequency_cm-1": 578, "symmetry": "Eg", "relative_intensity": null, "raman_active": true, "kinetic_energy": "O 99%", "motion": "stretches Hf–O"}, {"frequency_cm-1": 597, "symmetry": "Ag", "relative_intensity": null, "raman_active": true, "kinetic_energy": "O 100%", "motion": "stretches Hf–O"}, {"frequency_cm-1": 602, "symmetry": "Eu (⊥ c)", "relative_intensity": 21, "raman_active": false, "kinetic_energy": "O 99%", "motion": "stretches Hf–O"}, {"frequency_cm-1": 609, "symmetry": "Eg", "relative_intensity": null, "raman_active": true, "kinetic_energy": "O 99%", "motion": "stretches Hf–O"}, {"frequency_cm-1": 641, "symmetry": "Au (∥ c)", "relative_intensity": 12, "raman_active": false, "kinetic_energy": "O 97%", "motion": "stretches Hf–O"}, {"frequency_cm-1": 720, "symmetry": "Eu (⊥ c)", "relative_intensity": 2, "raman_active": false, "kinetic_energy": "O 100%", "motion": "stretches Hf–O"}, {"frequency_cm-1": 737, "symmetry": "Eg", "relative_intensity": null, "raman_active": true, "kinetic_energy": "O 100%", "motion": "stretches Hf–O"}, {"frequency_cm-1": 788, "symmetry": "Ag", "relative_intensity": null, "raman_active": true, "kinetic_energy": "O 98%", "motion": "stretches Hf–O"}]}, "structure": {"cell": {"a": 6.376, "c": 26.664}, "sites": [["Sr", "6c", 0, 0, 0.3337], ["Hf", "3a", 0, 0, 0], ["Hf", "18f", 0.0022, 0.3703, 0.8848], ["O", "6c", 0, 0, 0.2362], ["O", "6c", 0, 0, 0.4296], ["O", "18f", 0.0053, 0.2785, 0.9574], ["O", "18f", 0.0129, 0.2864, 0.1367]], "relaxed_in": "r²SCAN", "starting_structure": "a calculated one from the Materials Project"}, "ground_state": {"method": "r²SCAN", "program": "dft", "energy_above_hull_meV_per_atom": 4, "magnetic_order": "none"}, "notes_on_the_results": {"notes": ["The second strongest line, at 332 cm⁻¹, is 86% as strong as the strongest, so a small error could make them change places.", "The Born charges, as means over directions and each element's atoms, are 2.52 for Sr, 5.14 for Hf and −2.56 for O. A line's dipole needn't follow from the mean Born charges, since their principal values run from −4.31 to −1.65 for O."]}, "run_times": {"this_property": ["r²SCAN DFPT Γ-point phonons, permittivity and Born charges with their ground state (25 atoms, 32 k-points, further k-points of its own for the field's response): 49 s on 16 vCPUs (AMD EPYC)."]}}